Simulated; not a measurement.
{"formula": "BeO", "space_group": "P6_3mc", "property": "Seebeck coefficient against doping and temperature", "of": {"carriers": "electrons"}, "method": {"name": "Boltzmann equation at a constant relaxation time, on r²SCAN's bands with spin–orbit coupling", "program": "The DFT code and BoltzTraP2 26.3.1", "known_error": "In our only tests with gaps over 1 eV in r²SCAN, on three oxides and TiCoSb, whose gaps reach 2.2 eV, it fell short of all 14 measured coefficients, typically by a third."}, "notes": ["BoltzTraP2 interpolated the bands from 143 k-points that symmetry leaves distinct, and misses further points near the edges by about 1 meV.", "Each mass is that of one parabolic band with as many electrons and the same conductivity or Seebeck coefficient.", "The values without an axis are for grains of all orientations side by side.", "While one sign of carrier conducts, the coefficient depends on how the relaxation time changes with energy, and not on its length. The second set of values has scattering in proportion to the density of states, which in doped crystals missed measurements by more, nearly always falling short, and sometimes had the wrong sign.", "The highest power factor is sought among the dopings of 10¹⁷ to 10²¹ per cm³ that give the coefficient the carriers' own sign, and leave the Fermi level within 0.5 eV of the gap.", "Doping only moves the Fermi level in the static crystal's bands, which is crude at 10²¹ per cm³. Phonon drag and polarons are left out, and whether the crystal can be so doped or so heated isn't calculated.", "The remaining notes are on the crystal's structure and ground state.", "The gap in r²SCAN is typically 20 to 30% too narrow, by our tests."], "caution": "Some of these results are doubtful; see the notes after them.", "values": {"net_doping_per_cm3": [1e+18, 1e+19, 1e+20, 1e+21], "seebeck_coefficient_microvolt_per_K": {"300 K": [-425, -233, -80, null], "600 K": [-516, -320, -141, null], "900 K": [-570, -373, -186, null]}, "seebeck_coefficient_with_scattering_by_density_of_states_microvolt_per_K": {"300 K": [-375, -188, -53, null], "600 K": [-466, -272, -102, null], "900 K": [-519, -322, -140, null]}, "seebeck_coefficient_by_axis_microvolt_per_K": {"a": {"300 K": [-425, -233, -80, null], "600 K": [-516, -320, -141, null], "900 K": [-569, -372, -185, null]}, "c": {"300 K": [-426, -233, -80, null], "600 K": [-517, -320, -142, null], "900 K": [-571, -374, -187, null]}}, "conductivity_over_relaxation_time_1e18_per_ohm_m_s": {"300 K": [0.047, 0.47, 4.5, null], "600 K": [0.045, 0.45, 4.4, null], "900 K": [0.044, 0.44, 4.3, null]}, "conductivity_over_relaxation_time_by_axis_1e18_per_ohm_m_s": {"a": {"300 K": [0.045, 0.45, 4.3, null], "600 K": [0.043, 0.43, 4.2, null], "900 K": [0.042, 0.42, 4.1, null]}, "c": {"300 K": [0.051, 0.51, 4.9, null], "600 K": [0.05, 0.5, 4.8, null], "900 K": [0.048, 0.48, 4.7, null]}}, "fermi_level_above_the_conduction_band_bottom_eV": {"300 K": [-0.06, 0.0, 0.12, null], "600 K": [-0.18, -0.06, 0.11, null], "900 K": [-0.32, -0.14, 0.08, null]}, "conductivity_mass_in_electron_masses": {"300 K": [0.6, 0.6, 0.63, null], "600 K": [0.62, 0.62, 0.64, null], "900 K": [0.64, 0.64, 0.66, null]}, "seebeck_mass_in_electron_masses": {"300 K": [0.59, 0.59, 0.6, null], "600 K": [0.6, 0.6, 0.6, null], "900 K": [0.6, 0.6, 0.61, null]}, "highest_power_factor_over_relaxation_time_1e10_W_per_m_K2_s": {"300 K": 3.2, "600 K": 8.8, "900 K": 16}, "doping_at_that_power_factor_per_cm3": {"300 K": 4e+19, "600 K": 1e+20, "900 K": 2e+20}, "seebeck_coefficient_at_that_power_factor_microvolt_per_K": {"300 K": -129, "600 K": -134, "900 K": -135}, "gap_of_these_bands_eV": 8.55}, "structure": {"cell": {"a": 2.69, "c": 4.37}, "sites": [["Be", "2b", "1/3", "2/3", 0], ["O", "2b", "1/3", "2/3", 0.3777]], "relaxed_in": "r²SCAN", "starting_structure": "a measured one from the Crystallography Open Database"}, "ground_state": {"method": "r²SCAN", "program": "dft", "energy_above_hull_meV_per_atom": 0, "magnetic_order": "none"}, "notes_on_the_results": {"notes": ["The bands have a gap of 8.55 eV, against a gap of 8.55 eV without spin–orbit coupling.", "Within 0.3 eV of their bottom, the conduction bands have minima at Γ (one valley).", "A null Seebeck coefficient at one doping is where the Fermi level would lie over 0.5 eV beyond the gap, which wasn't calculated."]}, "run_times": {"this_property": ["r²SCAN+SOC single point with band energies, 3 runs (4 atoms, 486 k-points): from 5 s (bands at 5 k-points) to 10 s (bands at 120 k-points) on 4 vCPUs, summing to 23 s.", "BoltzTraP2, band interpolation and Boltzmann transport (4 atoms, 12 bands, 143 irreducible k-points): 24 s on 4 vCPUs (Intel Xeon).", "BoltzTraP2, band interpolation and search for valleys (4 atoms, 12 bands, 143 irreducible k-points): 11 s on 4 vCPUs (Intel Xeon).", "Together these used 3.9 vCPU-minutes."]}}